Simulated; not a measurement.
{"formula": "Pd4Pt3P2", "space_group": "P-1", "property": "orbital make-up of the electronic states", "method": {"name": "r²SCAN, with Löwdin's projections of the states", "program": "our DFT code", "known_error": "In our tests on 61 crystals, our DFT code and VASP agreed within 0.05 eV on a centre and 1 point on a share nine times in ten, but another choice of orbitals often changes a share by 10 to 60% of itself, and typically moves a centre by 0.1 eV, or by 0.3 for an early metal's d and 0.7 for a metal's p."}, "notes": ["Our DFT code projects the states on free atoms' orbitals, made orthogonal by Löwdin's method, and our own script averages over energy, so counts and shares are approximate.", "A shell's centre is the mean energy of the middle 80% of its filled states, over all its element's atoms, and its marks are the means around their 10% and 90% points. Its count includes its share of the bonds, so a formally empty shell has one too.", "Energies are from the Fermi level, and states are counted down to −12 eV, or −17 for P 3p. A shell may have gaps between its marks, so its centre is a mean and needn't be a level. Weight in a distant band can pull a mark far out, and the centre too.", "Densities of states are of both spins, and are converged to about 5%, except beside narrow peaks and in dips. Those at the Fermi level are averaged over about 0.1 eV, so beside a steep edge they take in its tail.", "The rest of the states lies in shells that aren't named, such as most elements' outer s, or in no orbital, as between the atoms. Most metals' empty p shells aren't projected on, so their neighbours' counts and shares take in part of that weight.", "These states are calculated without spin–orbit coupling, which would split Pt 5d."], "values": {"filled_shells": {"Pd 4d": {"electrons_per_atom": 9.2, "centre_eV": -2.88, "lower_mark_eV": -5.3, "upper_mark_eV": -1.1}, "Pt 5d": {"electrons_per_atom": 8.9, "centre_eV": -3.33, "lower_mark_eV": -5.9, "upper_mark_eV": -1.0}, "P 3p": {"electrons_per_atom": 3.4, "centre_eV": -5.58, "lower_mark_eV": -7.6, "upper_mark_eV": -1.2}}, "states_at_the_fermi_level_per_eV_per_atom": 0.45, "mean_states_per_eV_per_atom_in_ranges_from_the_fermi_level": {"−1.5 to 0 eV": 0.99, "−0.3 to 0 eV": 0.49, "0 to 0.3 eV": 0.42, "0 to 1.5 eV": 0.35}, "shares_at_the_fermi_level_percent": {"Pd 4d": 34, "Pt 5d": 32, "P 3p": 19, "the rest": 15}, "states_at_the_fermi_level_per_eV_per_atom_of_its_element": {"Pd 4d": 0.35, "Pt 5d": 0.43, "P 3p": 0.39}}, "structure": {"cell": {"a": 4.432, "b": 4.556, "c": 7.621, "alpha": 98.83, "beta": 103.77, "gamma": 105.84}, "sites": [["Pd", "2i", 0.25, 0.2152, 0.4598], ["Pd", "2i", 0.3431, 0.7527, 0.7797], ["Pt", "1a", 0, 0, 0], ["Pt", "2i", 0.2591, 0.6206, 0.1958], ["P", "2i", 0.1694, 0.2012, 0.7511]], "relaxed_in": "r²SCAN", "starting_structure": "a calculated one from the Alexandria database"}, "ground_state": {"method": "r²SCAN", "program": "our DFT code", "energy_above_hull_meV_per_atom": 38, "magnetic_order": "none"}, "notes_on_the_results": {"notes": ["Within 1.5 eV of the Fermi level the density of states, per eV and atom and averaged over about 0.1 eV, is highest (1.82) at the lower end of that range. Within 1.5 eV of the Fermi level it is lowest (0.22) at the upper end of that range."]}, "run_times": {"this_property": ["Our DFT code, r²SCAN single point with density of states (9 atoms, 360 k-points, 2,304-point k-mesh for the density of states): 55 s on 16 vCPUs (AMD EPYC)."]}}